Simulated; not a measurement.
{"formula": "Sr3Au4Zn2Al2", "space_group": "P-3m1", "property": "relaxed structure and formation energy", "method": {"name": "r²SCAN", "program": "our DFT code", "known_error": "On alloys and other crystals with few anions or none in our tests, it missed measured formation enthalpies by 0.05 eV per atom and volumes by 1.5% on average. Its competing phases and elements may have used any of our builds. Put on one zero, their energies agreed within 0.13 meV per atom in nine of ten, but about one magnetic run in fifty ended in another state."}, "notes": ["A learned potential took the relaxation's first steps, and DFT finished it. No distortion of lower symmetry was looked for, except any that an order of spins or orbitals brings, so the crystal may be unstable against one.", "The values with spin–orbit coupling rest on a further run, with no atom moved. All the others leave it out. In our tests on six compounds, our DFT code and VASP differed by 0.01 eV per atom on average in the coupling's effect on the formation energy.", "The hull is built from a list of measured and predicted phases of these elements, in the same method. Most of those were relaxed by a learned potential and then loosely by DFT, which in a few left the potential's cell as it was.", "In our tests the cohesive energies of 22 transition metals missed by 0.4 eV per atom on average, and a compound carries its elements' errors in proportion.", "The states at the Fermi level are averaged over about 0.1 eV.", "A label such as Sr1 counts that element's sites, in the structure's order.", "The formation energy is relative to fcc Sr (ferromagnetic in r²SCAN, unlike the real metal; the moments lower that metal by about 8 meV per Sr atom), fcc Au, hcp Zn and fcc Al.", "Our list of phases has no other structure of this formula, so none was compared."], "values": {"formation_energy_eV_per_atom": -0.58, "energy_above_hull_meV_per_atom": 76, "cohesive_energy_eV_per_atom": 3.23, "band_gap_eV": 0.0, "states_at_fermi_level_per_eV_per_atom": 0.52, "unenhanced_sommerfeld_coefficient_mJ_per_K2_per_mol_of_atoms": 1.23, "density_g_per_cm3": 7.57, "volume_Å3_per_atom": 24.65, "magnetic_order": "none", "formation_energy_with_spin_orbit_eV_per_atom": -0.599, "band_gap_with_spin_orbit_eV": 0.0, "states_at_fermi_level_with_spin_orbit_per_eV_per_atom": 0.52, "dimensions_of_bonding": 3, "is_polar": false, "nearest_neighbours_Å": {"Au–Al": 2.53, "Au–Zn": 2.57, "Sr–Au": 3.26}, "neighbours": {"Sr1": "6 Au at 3.33 Å and 6 Zn at 3.38 Å", "Sr2": "6 Au (3 at 3.26 and 3 at 3.41 Å), 3 Zn at 3.37 Å and 3 Al at 3.60 Å", "Au1": "3 Zn at 2.57 Å and 6 Sr (3 at 3.33 and 3 at 3.41 Å)", "Au2": "4 Al (1 at 2.53 and 3 at 2.63 Å) and 3 Sr at 3.26 Å", "Zn": "3 Au at 2.57 Å and 6 Sr (3 at 3.37 and 3 at 3.38 Å)", "Al": "4 Au (1 at 2.53 and 3 at 2.63 Å), 3 Al at 3.27 Å and 3 Sr at 3.60 Å"}, "shortest_distances_of_other_pairs_Å": {"Au–Au": 3.98}, "lowest_mixture_of_other_formulas": [{"formula": "SrAuZn", "space_group": "P-6m2", "share_of_atoms": 0.545, "formation_energy_eV_per_atom": -0.617, "structure_is_from": "Alexandria"}, {"formula": "SrAu2Al2", "space_group": "I4/mmm", "share_of_atoms": 0.455, "formation_energy_eV_per_atom": -0.701, "structure_is_from": "OQMD"}], "energy_above_that_mixture_meV_per_atom": 76}, "structure": {"cell": {"a": 4.458, "c": 15.753}, "sites": [["Sr", "1a", 0, 0, 0], ["Sr", "2c", 0, 0, 0.2765], ["Au", "2d", "1/3", "2/3", 0.1344], ["Au", "2d", "1/3", "2/3", 0.5966], ["Zn", "2d", "1/3", "2/3", 0.8612], ["Al", "2d", "1/3", "2/3", 0.4362]], "relaxed_in": "r²SCAN", "before_relaxation": {"source": "a calculated one from the Alexandria database", "space_group": "P-3m1", "cell": {"a": 4.533, "c": 15.595}, "sites": [["Sr", "1a", 0, 0, 0], ["Sr", "2c", 0, 0, 0.2768], ["Au", "2d", "1/3", "2/3", 0.1348], ["Au", "2d", "1/3", "2/3", 0.5972], ["Zn", "2d", "1/3", "2/3", 0.8608], ["Al", "2d", "1/3", "2/3", 0.434]]}}, "notes_on_the_results": {"notes": ["No lower state came from starting with parallel spins."]}, "run_times": {"relaxation_and_ground_state": ["The learned potential PET-MAD, first guess at the structure, which DFT may not use (11 atoms): 19 s on 4 vCPUs (AMD EPYC).", "Our DFT code, r²SCAN single point, 5 runs (11 atoms): from 8 s (144 k-points, light settings) to 19 s (450 k-points) on 4 vCPUs (AMD EPYC), summing to 63 s.", "Our DFT code, r²SCAN relaxation (11 atoms, 225 k-points, 6 steps): 13 s on 16 vCPUs (AMD EPYC).", "Our DFT code, r²SCAN single point with band energies (11 atoms, 225 k-points, bands at 115 k-points): 9 s on 16 vCPUs (AMD EPYC).", "Our DFT code, r²SCAN single point with density of states (11 atoms, 98 k-points, 784-point k-mesh for the density of states): 8 s on 16 vCPUs (AMD EPYC).", "Our DFT code, r²SCAN+SOC single point with density of states (11 atoms, 98 k-points, 784-point k-mesh for the density of states): 27 s on 16 vCPUs (AMD EPYC).", "Together these used 21 vCPU-minutes."]}}